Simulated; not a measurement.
{"formula": "BiZnCrO5", "space_group": "P2_1/c", "property": "magnetic ground state among collinear orders", "method": {"name": "r²SCAN+U (U = 1 eV on Cr)", "program": "dft", "known_error": "On oxides and halides with a U in our tests, it told rightly whether a magnet has a net moment or is an antiferromagnet in 158 of 184, missed measured ordered moments by 0.3 μB on average, and gave an order to 10 of 11 that really have none. Its competing phases and elements may have used any of our builds. Put on one zero, their energies agreed within 0.13 meV per atom in nine of ten, but about one magnetic run in fifty ended in another state."}, "notes": ["The moments are spins alone, and a site's is that within a sphere whose radius is about 0.4 of its atom's shortest bond.", "A label such as O2 counts that element's sites, in the structure's order.", "The values with spin–orbit coupling rest on a further run, with no atom moved and the spins started along c. All the others leave it out."], "caution": "Some of these results are doubtful; see the notes after them.", "structure": {"cell": {"a": 5.273, "b": 11.558, "c": 7.919, "beta": 113.86}, "sites": [["Bi", "4e", 0.0685, 0.1045, 0.1731], ["Zn", "4e", 0.4412, 0.0821, 0.8275], ["Cr", "4e", 0.194, 0.6458, 0.9734], ["O", "4e", 0.1516, 0.179, 0.6417], ["O", "4e", 0.2457, 0.5771, 0.1716], ["O", "4e", 0.2369, 0.026, 0.9842], ["O", "4e", 0.3025, 0.7101, 0.5109], ["O", "4e", 0.3097, 0.5782, 0.8329]], "relaxed_in": "r²SCAN+U (U = 1 eV on Cr)", "starting_structure": "a calculated one from the Alexandria database"}, "values": {"magnetic_order": "ferromagnetic", "kind_of_order_is_decided_in_this_method": true, "net_moment_μB_per_formula_unit": 1.0, "magnetisation_T": 0.11, "site_moments_μB": {"Cr": 0.8, "O2": -0.04, "O5": -0.04}, "with_spin_orbit": {"sizes_of_spin_moments_μB": {"Cr": 0.79}, "net_spin_moment_μB_per_formula_unit": 0.99}, "without_it_on_the_same_k_points": {"sizes_of_spin_moments_μB": {"Cr": 0.8}, "net_spin_moment_μB_per_formula_unit": 1.0}, "list_of_orders": [{"order": "parallel spins", "energy_meV_per_magnetic_atom": 0}, {"order": "spins opposed in none of the Cr–Cr pairs at 4.05 Å, all at 4.57 Å and none at 4.63 Å", "energy_meV_per_magnetic_atom": 2.9}, {"order": "spins opposed in all of the Cr–Cr pairs at 4.05 Å, all at 4.57 Å and all at 4.63 Å", "energy_meV_per_magnetic_atom": 3.5}, {"order": "spins opposed in all of the Cr–Cr pairs at 4.05 Å, none at 4.57 Å and all at 4.63 Å", "energy_meV_per_magnetic_atom": 4.6}]}, "ground_state": {"method": "r²SCAN+U", "program": "dft", "energy_above_hull_meV_per_atom": 80}, "notes_on_the_results": {"notes": ["By their coarse meshes of k-points, the list's energies can be several meV off.", "This is the lowest state found from 14 collinear starts. The list's distances and energies, per Cr, are from rougher runs with fewer k-points, on the structure relaxed from parallel spins. With the full k-points, and relaxed only where that promised a gain, the best other state lies 2.9 meV per Cr higher. The list leaves out further states, from +7.1 up.", "The electrons with a U may settle in several states, and this is the lowest that a search found in this cell.", "The ground state's band edges weren't searched for again with spin–orbit coupling, so its gap with that may be too wide.", "In our tests on oxides of tetravalent or pentavalent Cr, so narrow a gap in r²SCAN with a U was typically a quarter of HSE06's. So it may be several times too narrow, though the only one that we could set against measurement was too wide."]}}